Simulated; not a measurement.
{"formula": "ScZr2Ga6", "space_group": "P6/mmm", "property": "relaxed structure and formation energy", "method": {"name": "r²SCAN", "program": "dft", "known_error": "On alloys and other crystals with few anions or none in our tests, it missed measured formation enthalpies by 0.05 eV per atom and volumes by 1.5% on average. Its competing phases and elements may have used any of our builds. Put on one zero, their energies agreed within 0.13 meV per atom in nine of ten, but about one magnetic run in fifty ended in another state."}, "notes": ["A learned potential took the relaxation's first steps, and DFT finished it. No distortion of lower symmetry was looked for, except any that an order of spins or orbitals brings, so the crystal may be unstable against one.", "The hull is built from a list of measured and predicted phases of these elements, in the same method. Most of those were relaxed by a learned potential and then loosely by DFT, which in a few left the potential's cell as it was.", "In our tests the cohesive energies of 22 transition metals missed by 0.4 eV per atom on average, and a compound carries its elements' errors in proportion.", "The states at the Fermi level are averaged over about 0.1 eV.", "The formation energy is relative to hcp Sc (ferromagnetic in r²SCAN, unlike the real metal; the moments lower that metal by about 40 meV per Sc atom), ω-Zr (lower in r²SCAN than its usual form) and α-Ga.", "Our list of phases has no other structure of this formula, so none was compared."], "values": {"formation_energy_eV_per_atom": -0.575, "energy_above_hull_meV_per_atom": 61, "cohesive_energy_eV_per_atom": 4.18, "band_gap_eV": 0.0, "states_at_fermi_level_per_eV_per_atom": 0.34, "unenhanced_sommerfeld_coefficient_mJ_per_K2_per_mol_of_atoms": 0.81, "density_g_per_cm3": 6.68, "volume_Å3_per_atom": 17.83, "magnetic_order": "none", "dimensions_of_bonding": 3, "is_polar": false, "nearest_neighbours_Å": {"Ga–Ga": 2.36, "Sc–Ga": 3.0, "Zr–Ga": 3.0}, "neighbours": {"Sc": "12 Ga at 3.00 Å and 2 Sc at 3.68 Å", "Zr": "12 Ga at 3.00 Å and 2 Zr at 3.68 Å", "Ga": "3 Ga (1 at 2.36 and 2 at 2.37 Å), 4 Zr at 3.00 Å and 2 Sc at 3.00 Å"}, "lowest_mixture_of_other_formulas": [{"formula": "ZrGa2", "space_group": "Imma", "share_of_atoms": 0.667, "formation_energy_eV_per_atom": -0.642, "structure_is_from": "our own calculations"}, {"formula": "ScGa2", "space_group": "Imma", "share_of_atoms": 0.333, "formation_energy_eV_per_atom": -0.624, "structure_is_from": "the Materials Project"}], "energy_above_that_mixture_meV_per_atom": 61}, "structure": {"cell": {"a": 7.099, "c": 3.677}, "sites": [["Sc", "1a", 0, 0, 0], ["Zr", "2c", "1/3", "2/3", 0], ["Ga", "6k", 0.3335, 0, 0.5]], "relaxed_in": "r²SCAN", "before_relaxation": {"source": "a calculated one from the Alexandria database", "space_group": "P6/mmm", "cell": {"a": 7.402, "c": 3.385}, "sites": [["Sc", "1a", 0, 0, 0], ["Zr", "2c", "1/3", "2/3", 0], ["Ga", "6k", 0.3329, 0, 0.5]]}}, "notes_on_the_results": {"notes": ["The ZrGa₂ in the mixture lies 26 meV per atom below a measured form, which is in space group Cmmm (COD 1522709).", "No lower state came from starting with parallel or opposed spins."]}, "run_times": {"relaxation_and_ground_state": ["The learned potential PET-MAD, first guess at the structure, which DFT may not use (9 atoms): 12 s on 4 vCPUs (AMD EPYC).", "r²SCAN single point, 8 runs: from 9 s (9 atoms, 250 k-points, light settings) to 25 s (9 atoms, 686 k-points) on 4 vCPUs (Intel Xeon), summing to 2.2 min.", "r²SCAN single point, 2 runs (18 atoms, 180 k-points, spin-polarised, light settings): 12 to 20 s each on 16 vCPUs.", "r²SCAN relaxation, 2 runs (9 atoms): 7 s (270 k-points, 3 steps) and 26 s (275 k-points, 8 steps) on 4 vCPUs.", "r²SCAN single point with band energies (9 atoms, 396 k-points, bands at 148 k-points): 4 s on 16 vCPUs (AMD EPYC).", "Together these used 21 vCPU-minutes."]}}